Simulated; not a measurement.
{"formula": "MgNi4CoO8", "space_group": "P-1", "property": "magnetic ground state among collinear orders", "method": {"name": "r²SCAN+U (U = 2.4 eV on Ni and 2.3 eV on Co)", "program": "dft", "known_error": "On oxides and halides with a U in our tests, it told rightly whether a magnet has a net moment or is an antiferromagnet in 158 of 184, missed measured ordered moments by 0.3 μB on average, and gave an order to 10 of 11 that really have none. Its competing phases and elements may have used any of our builds. Put on one zero, their energies agreed within 0.13 meV per atom in nine of ten, but about one magnetic run in fifty ended in another state."}, "notes": ["The moments are spins alone, and a site's is that within a sphere whose radius is about 0.4 of its atom's shortest bond.", "A label such as Ni1 counts that element's sites, in the structure's order.", "In our tests on oxides, the gap in r²SCAN with a U missed measured ones by 0.5 eV on average, and was about as often too wide as too narrow."], "caution": "Some of these results are doubtful; see the notes after them.", "values": {"magnetic_order": "ferrimagnetic", "kind_of_order_is_decided_in_this_method": true, "net_moment_μB_per_formula_unit": 1.0, "magnetisation_T": 0.083, "site_moments_μB": {"Ni1": 1.66, "Ni3": 1.7, "Ni4": -1.66, "Co": -1.03, "O1": 0.04, "O2": 0.05, "O3": 0.06, "O4": 0.04}, "list_of_orders": [{"order": "the ground state's order (spins opposed in all of the Ni3–Ni4 pairs at 2.87 Å, all of the Co–Ni3 pairs at 2.91 Å, all of the Co–Ni1 pairs at 2.92 Å, all of the Ni1–Ni4 pairs at 4.12 Å and all at 4.13 Å)", "energy_meV_per_magnetic_atom": -62}, {"order": "spins opposed in none of the Ni3–Ni4 pairs at 2.87 Å, all of the Co–Ni3 pairs at 2.91 Å, none of the Co–Ni1 pairs at 2.92 Å, all of the Ni1–Ni4 pairs at 4.12 Å and all at 4.13 Å", "energy_meV_per_magnetic_atom": -62}, {"order": "spins opposed in all of the Ni3–Ni4 pairs at 2.87 Å, none of the Co–Ni3 pairs at 2.91 Å, none of the Co–Ni1 pairs at 2.92 Å, all of the Ni1–Ni4 pairs at 4.12 Å and all at 4.13 Å", "energy_meV_per_magnetic_atom": -54}, {"order": "parallel spins", "energy_meV_per_magnetic_atom": 0}]}, "structure": {"cell": {"a": 5.733, "b": 5.815, "c": 5.828, "alpha": 89.69, "beta": 119.52, "gamma": 119.59}, "sites": [["Mg", "1a", 0, 0, 0], ["Ni", "1d", 0.5, 0, 0], ["Ni", "1f", 0.5, 0, 0.5], ["Ni", "1g", 0, 0.5, 0.5], ["Ni", "1h", 0.5, 0.5, 0.5], ["Co", "1b", 0, 0, 0.5], ["O", "2i", 0.0009, 0.7749, 0.7273], ["O", "2i", 0.0441, 0.7941, 0.2951], ["O", "2i", 0.4634, 0.2097, 0.7086], ["O", "2i", 0.5011, 0.2276, 0.2726]], "relaxed_in": "r²SCAN+U (U = 2.4 eV on Ni and 2.3 eV on Co)", "starting_structure": "a calculated one from the Materials Project"}, "ground_state": {"method": "r²SCAN+U", "program": "dft", "energy_above_hull_meV_per_atom": 30}, "notes_on_the_results": {"notes": ["By their coarse meshes of k-points, the list's energies can be several meV off.", "Learned potentials relaxed some other structures of this formula and put them higher, and DFT didn't calculate them, so one may still be lower.", "Spins are opposed in all of the Ni3–Ni4 pairs at 2.87 Å and in none of the Co–Ni4 pairs at 2.91 Å. The pairs that O bridges at over 140° are Ni–O–Ni at 4.12 Å (166 to 170°), all opposed.", "This is the lowest state found from 41 collinear starts. The list's distances and energies, per magnetic atom, are from rougher runs with fewer k-points, on the structure relaxed from parallel spins. With the two compared states relaxed and with the full k-points, this state lies 63 meV per magnetic atom below parallel spins. The list leaves out further states, from −54 up. The atoms that count as magnetic here are 3/4 of the Ni and all of the Co.", "The electrons with a U may settle in several states, and this is the lowest that a search found in this cell. A run that starts from free atoms' orbitals, with high parallel spins, ends instead in a metal with moments of 2.5 μB. That lies 81 meV per atom above the lowest state that a search of the orbitals finds, with both on a starting guess that a learned potential had relaxed and DFT hadn't."]}}